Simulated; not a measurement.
{"formula": "CsTa2S4", "space_group": "Pnnm", "property": "Bader charges", "method": {"name": "r²SCAN+rVV10, with Bader's analysis of the density", "program": "our DFT code", "known_error": "In our tests on over 100 crystals, our DFT code's and VASP's mean charges of an element differed by 0.01 e in the median, and by about 0.3 e at most, in perchlorates, where our DFT code's match a calculation with all the electrons."}, "notes": ["A Bader charge is not an oxidation state: in a salt it's usually smaller, and in an alloy it also counts how the atoms share the space.", "Our own script averages the atoms' charges, and gives any maximum of the density on a bond between two like atoms of a non-metal or metalloid to those atoms.", "Electrons between the atoms, as in an electride, count as an atom's unless the density has a maximum there.", "The values leave out spin–orbit coupling."], "structure": {"cell": {"a": 5.758, "b": 17.299, "c": 3.42}, "sites": [["Cs", "2a", 0, 0, 0], ["Ta", "4g", 0.0151, 0.2501, 0], ["S", "4g", 0.3493, 0.3382, 0], ["S", "4g", 0.3514, 0.1608, 0]], "relaxed_in": "r²SCAN+rVV10", "starting_structure": "a calculated one, made by putting other elements into a structure from the Materials Project or the Crystallography Open Database and relaxing it with the learned potential PET-OMat"}, "values": {"mean_charges_e": {"Cs": 0.82, "Ta": 1.77, "S": -1.09}, "mean_basin_volumes_Å3": {"Cs": 34.7, "Ta": 13.1, "S": 25.1}}, "ground_state": {"method": "r²SCAN+rVV10", "program": "our DFT code", "energy_above_hull_meV_per_atom": 0, "magnetic_order": "none"}, "notes_on_the_results": {"notes": ["The basins leave out 5% of the cell, where the density is under 0.001 electrons per bohr³."]}, "run_times": {"this_property": ["Our DFT code, r²SCAN+rVV10 single point with Bader charges (14 atoms, 240 k-points): 22 s on 16 vCPUs (Intel Xeon)."]}}